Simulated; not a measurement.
{"subject": "A step of wet etching: the Zn–O bond of Zn(OH)(H₂O)₂–OGa(OH)₂(H₂O), attacked in water by HF with H₃O⁺, with 3 further water molecules", "context": "The cluster is a free molecule that stands for one site of an oxide of In, Ga, Zn or Sn, such as IGZO or ITO, with no lattice to hold it. A metal starts with at most four neighbours here, fewer than it has in many solids, and so may react far more easily than its film. Its levels include its uptake of water, which is taken to be fast, so they aren't like for like with a nonmetal's. It can take up only the case's own few waters, which it shares with any second metal, so it may still have too few. The etchant is met in acidified HF. Clusters and etchants are crossed systematically, so this needn't be a workable etch, and one step's rate isn't a film's etch rate.", "cluster_smiles": "[OH][Ga]([OH])(<-[OH2])[O:2][Zn:1]([OH])(<-[OH2])<-[OH2]", "etchant_smiles": "[FH:3].[OH3+]", "numbered_atoms": "1 is the centre, 2 leaves it, and 3 or an atom like it attacks. Protons on N, O, S and halogens are free to move, so the names are of the starting forms.", "total_charge": 1, "method": {"search": "A learned potential (OrbMol-v2), with a correction for the solvent that we fitted to DFT, searched at random for the complexes, intermediates and saddles, with protons passing directly or by way of the other molecules. It kept only paths on which the named etchant breaks the named bond, though a water may bind the centre too, and which leave the cluster's other bonds whole. So an attack by another of the molecules, on another bond or on a capping group may be faster. It also left out structures with a further bridge to a metal, which can be much lower. Most of that search ran on a quicker network that we taught to copy the potential, which then refined the lowest. A second search tried more of the waters on each metal, and other ways of sharing them and their protons, at the minima and saddles of the likelier paths, and a third did so again at those that then seemed to decide the barrier. DFT converged those that seemed clearly lower, and ωB97M-V chose among them. B3LYP-D4 binds each of a metal's ligands about 10 kJ/mol more weakly than ωB97M-V. That, and its liking for H₃O⁺, were then allowed for in choosing those forms, the paths and the side wells. All structures are closed shells, so no path by way of radicals, or of the solid's own electrons and holes, was searched.", "structures_and_vibrations": "B3LYP-D4 in PySCF, in a C-PCM continuum of water with SMD's radii (but at least 2 Å for metals), then converged the lowest candidates, followed each saddle downhill to both its ends by relaxations in short steps, and gave the vibrations, by differences of its forces. Its basis is def2-SVP on H to F, and def2-TZVP on heavier atoms without the main groups' f functions, with diffuse functions on N, chalcogens and halogens. Every structure, vibration and energy here is from DFT or beyond. ", "energies": "Final energies are single points by PySCF, in the def2-TZVPD basis with density fitting, in SMD's continuum of water at 25 °C, with SMD18's radii for Br and I and at least 2 Å for each metal. Elements past Kr have def2's scalar-relativistic core potentials, and there is no other relativity, no spin–orbit coupling and no counterpoise correction. The second continuum is C-PCM, with 1.2 times the van der Waals radii (1.32 Å for H, and at least 2.4 Å for metals) and no surface tensions. The values in a vacuum are on the same structures. There most ions with two or more negative charges don't bind their last electrons, which only the basis holds in. CCSD(T) is a composite estimate of its basis limit in a vacuum, with ωB97M-V's solvation energy added: Hartree–Fock in quadruple zeta, MP2's correlation extrapolated from triple and quadruple zeta (both by PySCF), and Psi4's DLPNO-CCSD(T) less its local MP2 in triple zeta, with its normal cut-offs, but for a tight one on pairs and looser ones on triples. The bases are jun-cc-pV(n+d)Z for H, B to F and Al to Cl, cc-pwCVnZ for the d block, and aug-cc-pwCVnZ less its highest diffuse shell for the heavier p block, with core potentials from Cu on. The d block's outer cores and the heavier p block's d shells are correlated, and other cores are frozen. On 14 small reactions of ours, the local approximation was 0.014 eV (0.6% of their mean size) from canonical CCSD(T) on average, and at most 0.04 eV (3%), and bound every complex a little too weakly.", "charges_and_bond_orders": "Charges, Wiberg's bond orders (both in intrinsic atomic orbitals) and frontier levels are ωB97M-V's in SMD. Atoms are numbered by their lines in that point's own structure, and angles are in degrees.", "free_energies": "A free energy adds to each method's energy the zero-point and thermal terms of a rigid rotor and harmonic oscillator, with Grimme's free-rotor entropy for soft modes, at 1 mol/L. Each state is the lowest arrangement that was found for it, with no symmetry number or entropy of conformers, so values are for one bond. Changes of conformer and of hydrogen bonds, the moves of protons away from an intermediate's centre or within the reactants' and products' complexes, and a metal's uptake of water are all taken to be fast.", "barriers_and_rates": "The barrier is the largest rise in free energy along the path, from the separate reactants, their complex, or any intermediate that is reached before that rise's top. B3LYP-D4, with estimated thermal terms, judges which minima off the path are so reached. But where such a minimum seemed deep enough to raise the barrier, and its way in lay within about 30 kJ/mol of that top, ωB97M-V at 25 °C settles it for all methods. Every method's barrier is along the path that is lowest by ωB97M-V, which needn't be its own lowest. Rates are Eyring's, with no tunnelling or recrossing. The continuum is that of pure water at 25 °C at every temperature, which is a rough stand-in for a hot or concentrated bath, and its own entropy is counted in the energy. Bringing molecules together costs a gas's entropy here, so a barrier from the separate reactants probably grows too fast with temperature, by roughly 15 kJ/mol in 100 K, and these rates give no reliable activation energy."}, "known_errors": "These calculations missed their check against measurements, in every method. On 31 measured rates of molecules in water, ωB97M-V's barriers are 13 kJ/mol (17%) off on average, which is over a hundredfold in rate. It orders 49 of 53 clearly different pairs of molecules' rates rightly, but its differences are about as far off as the measured ones are large. Against 19 etch rates of Si, Ge and their compounds, each taken as one site's barrier, it's 27 kJ/mol (30%) off, and orders only 16 of 21 clear pairs rightly, so it doesn't predict selectivities. Its 22 activation energies are 30 kJ/mol (51%) too low on average. No molecule tested an oxidation, fluoride's attack on Si, or any bond of Si or Ge but Si–O, and nothing tested HfO₂, ZrO₂, a low-k film or any III–V compound but AlN. For metals, ωB97M-V's barriers are 15 kJ/mol (29%) too low on average for eight exchanges on dissolved Al and Ga. Against nine etch rates of metals' oxides they are 44 (54%) too low, and order only 8 of 14 clear pairs rightly. In our own tests, three new searches in place of the one, with an earlier and less thorough way of following them up, moved 102 barriers by 4 kJ/mol (6%) on average, 13 of them by over 10, and by at most 26. Converging and vibrating the structures again in a triple-zeta basis on every atom moved 21 smaller cases' barriers by 1.2 kJ/mol (1.4%) on average, and by at most 4. The forces leave out the grid's response. Adding it, on a finer grid, moved 34 structures' free energies by 0.3 kJ/mol on average (0.4% of a typical barrier), and by at most 3.", "separate_reactants": {"about": "The zero of every level is the cluster alone at 1 mol/L, and the etchant together with its waters at 1 mol/L, each in the continuum. That leaves out the coming together of HF and H₃O⁺ from a dilute bath, whose free energy is +21 kJ/mol by ωB97M-V at 1 mol/L, from three waters round each. The cluster's form has OH(Ga) and OH(Ga)(Zn) in place of the named form's O(Ga)(Zn) and OH₂(Ga), since none was found that is clearly lower by ωB97M-V. Its metal has taken up no more water there, so the other levels include any that it then binds.", "cluster": {"centre": "Zn2", "centre's_charge": 1.56, "centre's_neighbours": [{"atoms": "Zn2–O5", "group": "OH(Ga), which leaves", "length_ang": 2.011, "bond_order": 0.14, "charge": -0.97, "hydrogen_bonds_accepted": 0}, {"atoms": "Zn2–O1", "group": "OH", "length_ang": 1.886, "bond_order": 0.29, "charge": -1.19, "hydrogen_bonds_accepted": 0, "angle_from_the_leaving_atom": 126}, {"atoms": "Zn2–O3", "group": "OH₂", "length_ang": 2.064, "bond_order": 0.13, "charge": -0.84, "hydrogen_bonds_accepted": 0, "angle_from_the_leaving_atom": 96}, {"atoms": "Zn2–O4", "group": "OH₂", "length_ang": 2.059, "bond_order": 0.12, "charge": -0.85, "hydrogen_bonds_accepted": 0, "angle_from_the_leaving_atom": 97}], "highest_filled_eV": -10.347, "lowest_empty_eV": 0.293}, "etchant_with_its_waters": {"molecules": "HF + H₃O⁺ + 3 H₂O", "highest_filled_eV": -12.274, "imaginary_modes_counted_as_real_per_cm": ["30i"]}}, "mechanism": "binding first: the metal takes a new group, beside its waters or in place of one, and the bond breaks afterwards", "lowest_path_found": [{"point": "the reactants' complex", "molecules": "GaZnH₁₅O₉²⁺ + F⁻ + 2 H₂O", "free_energy_at_25_C_kJ_per_mol": {"ωB97M-V": -89.6, "PBE0-D3(BJ)": -74.8, "r²SCAN-D4": -83.7, "LC-ωPBE-D3(BJ)": -76.4, "ωB97M-V in C-PCM": -100.8}, "energy_without_thermal_terms_by_ωB97M-V_kJ_per_mol": -161.6, "centre": "Zn6", "centre's_charge": 1.57, "centre's_neighbours": [{"atoms": "Zn6–O5", "group": "OH(Ga), which leaves", "length_ang": 2.093, "bond_order": 0.12, "charge": -0.94, "hydrogen_bonds_accepted": 0}, {"atoms": "Zn6–O7", "group": "OH₂", "length_ang": 2.174, "bond_order": 0.1, "charge": -0.8, "hydrogen_bonds_accepted": 0, "angle_from_the_leaving_atom": 93}, {"atoms": "Zn6–O8", "group": "OH₂", "length_ang": 2.105, "bond_order": 0.13, "charge": -0.85, "hydrogen_bonds_accepted": 0, "angle_from_the_leaving_atom": 95}, {"atoms": "Zn6–O9", "group": "OH₂", "length_ang": 2.136, "bond_order": 0.11, "charge": -0.83, "hydrogen_bonds_accepted": 0, "angle_from_the_leaving_atom": 92}, {"atoms": "Zn6–O11", "group": "OH₂", "length_ang": 2.176, "bond_order": 0.1, "charge": -0.8, "hydrogen_bonds_accepted": 0, "angle_from_the_leaving_atom": 178}, {"atoms": "Zn6–O13", "group": "OH₂", "length_ang": 2.127, "bond_order": 0.11, "charge": -0.82, "hydrogen_bonds_accepted": 0, "angle_from_the_leaving_atom": 92}]}, {"point": "saddle 1", "what": "Between the two ends of its descents, Zn6–F10 forms.", "unstable_mode_per_cm": "92i", "that_mode_mostly_changes": ["Zn6–F10"], "free_energy_at_25_C_kJ_per_mol": {"ωB97M-V": -58.5, "PBE0-D3(BJ)": -45.7, "r²SCAN-D4": -53.3, "LC-ωPBE-D3(BJ)": -44.6, "ωB97M-V in C-PCM": -70.6}, "energy_without_thermal_terms_by_ωB97M-V_kJ_per_mol": -139.2, "centre": "Zn6", "centre's_charge": 1.57, "centre's_neighbours": [{"atoms": "Zn6–O5", "group": "OH(Ga), which leaves", "length_ang": 2.064, "bond_order": 0.14, "charge": -0.95, "hydrogen_bonds_accepted": 0}, {"atoms": "Zn6–O7", "group": "OH₂", "length_ang": 2.101, "bond_order": 0.13, "charge": -0.82, "hydrogen_bonds_accepted": 0, "angle_from_the_leaving_atom": 96}, {"atoms": "Zn6–O8", "group": "OH₂", "length_ang": 2.071, "bond_order": 0.13, "charge": -0.83, "hydrogen_bonds_accepted": 0, "angle_from_the_leaving_atom": 95}, {"atoms": "Zn6–O9", "group": "OH₂", "length_ang": 2.102, "bond_order": 0.13, "charge": -0.81, "hydrogen_bonds_accepted": 0, "angle_from_the_leaving_atom": 89}, {"atoms": "Zn6–F10", "group": "F", "length_ang": 2.653, "bond_order": 0.03, "charge": -0.68, "hydrogen_bonds_accepted": 3, "angle_from_the_leaving_atom": 91}, {"atoms": "Zn6–O14", "group": "OH₂", "length_ang": 2.135, "bond_order": 0.12, "charge": -0.81, "hydrogen_bonds_accepted": 0, "angle_from_the_leaving_atom": 171}]}, {"point": "intermediate 1", "what": "an intermediate with the bond whole, and a new group other than water on the metal", "molecules": "GaZnH₁₃O₈F⁺ + 3 H₂O", "free_energy_at_25_C_kJ_per_mol": {"ωB97M-V": -83.7, "PBE0-D3(BJ)": -68.4, "r²SCAN-D4": -77.6, "LC-ωPBE-D3(BJ)": -68.0, "ωB97M-V in C-PCM": -103.7}, "energy_without_thermal_terms_by_ωB97M-V_kJ_per_mol": -156.4, "centre": "Zn6", "centre's_charge": 1.57, "centre's_neighbours": [{"atoms": "Zn6–O5", "group": "OH(Ga), which leaves", "length_ang": 2.11, "bond_order": 0.12, "charge": -0.95, "hydrogen_bonds_accepted": 0}, {"atoms": "Zn6–O7", "group": "OH₂", "length_ang": 2.167, "bond_order": 0.1, "charge": -0.8, "hydrogen_bonds_accepted": 0, "angle_from_the_leaving_atom": 176}, {"atoms": "Zn6–O8", "group": "OH₂", "length_ang": 2.173, "bond_order": 0.1, "charge": -0.8, "hydrogen_bonds_accepted": 0, "angle_from_the_leaving_atom": 92}, {"atoms": "Zn6–O9", "group": "OH₂", "length_ang": 2.14, "bond_order": 0.11, "charge": -0.83, "hydrogen_bonds_accepted": 0, "angle_from_the_leaving_atom": 89}, {"atoms": "Zn6–F10", "group": "F", "length_ang": 2.027, "bond_order": 0.12, "charge": -0.76, "hydrogen_bonds_accepted": 1, "angle_from_the_leaving_atom": 96}, {"atoms": "Zn6–O13", "group": "OH₂", "length_ang": 2.144, "bond_order": 0.12, "charge": -0.82, "hydrogen_bonds_accepted": 0, "angle_from_the_leaving_atom": 91}]}, {"point": "saddle 2", "what": "Between the two ends of its descents, Zn6–O5 breaks.", "unstable_mode_per_cm": "93i", "that_mode_mostly_changes": ["O5–Zn6"], "free_energy_at_25_C_kJ_per_mol": {"ωB97M-V": -60.1, "PBE0-D3(BJ)": -49.9, "r²SCAN-D4": -56.3, "LC-ωPBE-D3(BJ)": -46.5, "ωB97M-V in C-PCM": -75.7}, "energy_without_thermal_terms_by_ωB97M-V_kJ_per_mol": -138.8, "centre": "Zn6", "centre's_charge": 1.58, "centre's_neighbours": [{"atoms": "Zn6–O5", "group": "OH(Ga), which leaves", "length_ang": 2.711, "bond_order": 0, "charge": -0.91, "hydrogen_bonds_accepted": 1}, {"atoms": "Zn6–O7", "group": "OH₂", "length_ang": 2.129, "bond_order": 0.12, "charge": -0.82, "hydrogen_bonds_accepted": 0, "angle_from_the_leaving_atom": 64}, {"atoms": "Zn6–O8", "group": "OH₂", "length_ang": 2.1, "bond_order": 0.13, "charge": -0.83, "hydrogen_bonds_accepted": 0, "angle_from_the_leaving_atom": 89}, {"atoms": "Zn6–O9", "group": "OH₂", "length_ang": 2.093, "bond_order": 0.12, "charge": -0.81, "hydrogen_bonds_accepted": 0, "angle_from_the_leaving_atom": 163}, {"atoms": "Zn6–F10", "group": "F", "length_ang": 1.971, "bond_order": 0.14, "charge": -0.77, "hydrogen_bonds_accepted": 1, "angle_from_the_leaving_atom": 90}, {"atoms": "Zn6–O13", "group": "OH₂", "length_ang": 2.103, "bond_order": 0.13, "charge": -0.82, "hydrogen_bonds_accepted": 0, "angle_from_the_leaving_atom": 86}]}, {"point": "the products' complex", "molecules": "ZnH₁₀O₅F⁺ + GaH₅O₄ + 2 H₂O", "free_energy_at_25_C_kJ_per_mol": {"ωB97M-V": -79.8, "PBE0-D3(BJ)": -63.6, "r²SCAN-D4": -71.8, "LC-ωPBE-D3(BJ)": -64.8, "ωB97M-V in C-PCM": -94.5}, "energy_without_thermal_terms_by_ωB97M-V_kJ_per_mol": -148.3, "centre": "Zn6", "centre's_charge": 1.57, "centre's_neighbours": [{"atoms": "Zn6–O5", "group": "OH(Ga), which leaves", "length_ang": 4.053, "bond_order": 0, "charge": -0.89, "hydrogen_bonds_accepted": 1}, {"atoms": "Zn6–O7", "group": "OH₂", "length_ang": 2.099, "bond_order": 0.13, "charge": -0.85, "hydrogen_bonds_accepted": 0}, {"atoms": "Zn6–O8", "group": "OH₂", "length_ang": 2.176, "bond_order": 0.1, "charge": -0.8, "hydrogen_bonds_accepted": 0}, {"atoms": "Zn6–O9", "group": "OH₂", "length_ang": 2.177, "bond_order": 0.1, "charge": -0.8, "hydrogen_bonds_accepted": 0}, {"atoms": "Zn6–F10", "group": "F", "length_ang": 2.006, "bond_order": 0.13, "charge": -0.76, "hydrogen_bonds_accepted": 1}, {"atoms": "Zn6–O13", "group": "OH₂", "length_ang": 2.172, "bond_order": 0.11, "charge": -0.82, "hydrogen_bonds_accepted": 0}, {"atoms": "Zn6–O14", "group": "OH₂", "length_ang": 2.116, "bond_order": 0.12, "charge": -0.83, "hydrogen_bonds_accepted": 0}]}], "barrier": {"at_25_C_kJ_per_mol": {"ωB97M-V": 31.1, "PBE0-D3(BJ)": 29.1, "r²SCAN-D4": 30.4, "LC-ωPBE-D3(BJ)": 31.8, "ωB97M-V in C-PCM": 30.3}, "range_over_the_methods_kJ_per_mol": 2.7, "that_range_as_percent_of_ωB97M-V's_barrier": 9, "by_ωB97M-V_it_runs": "from the reactants' complex to saddle 1", "its_parts_by_ωB97M-V_kJ_per_mol": {"energy_in_a_vacuum": -0.2, "the_continuum": 22.6, "zero_point_energy": 3.8, "thermal_enthalpy": -4.9, "minus_T_times_entropy": 9.8}, "the_same_rise_by_the_structures'_B3LYP-D4_kJ_per_mol": 31.2}, "rates": [{"celsius": 25, "barrier_by_ωB97M-V_kJ_per_mol": 31.1, "log10_of_the_rate_per_second_with_1_mol_per_L_of_etchant_with_its_parts_together": {"ωB97M-V": 7.3, "PBE0-D3(BJ)": 7.7, "r²SCAN-D4": 7.5, "LC-ωPBE-D3(BJ)": 7.2, "ωB97M-V in C-PCM": 7.5}}, {"celsius": 80, "barrier_by_ωB97M-V_kJ_per_mol": 32.5, "log10_of_the_rate_per_second_with_1_mol_per_L_of_etchant_with_its_parts_together": {"ωB97M-V": 8.1, "PBE0-D3(BJ)": 8.4, "r²SCAN-D4": 8.2, "LC-ωPBE-D3(BJ)": 8.0, "ωB97M-V in C-PCM": 8.2}}], "another_path": {"mechanism": "binding first: the metal takes a new group, beside its waters or in place of one, and the bond breaks afterwards", "points": ["the reactants' complex", "saddle 1", "intermediate 1", {"point": "saddle 3", "what": "Between the two ends of its descents, H26 moves from O11 to O5.", "unstable_mode_per_cm": "565i", "that_mode_mostly_changes": ["O11–H26", "O5–H26"], "free_energy_at_25_C_kJ_per_mol": {"ωB97M-V": -62.0, "PBE0-D3(BJ)": -53.7, "r²SCAN-D4": -63.5, "LC-ωPBE-D3(BJ)": -51.6, "ωB97M-V in C-PCM": -69.2}, "energy_without_thermal_terms_by_ωB97M-V_kJ_per_mol": -126.7, "centre": "Zn6", "centre's_charge": 1.57, "centre's_neighbours": [{"atoms": "Zn6–O5", "group": "OH₂(Ga), which leaves", "length_ang": 2.33, "bond_order": 0.07, "charge": -0.8, "hydrogen_bonds_accepted": 0}, {"atoms": "Zn6–O7", "group": "OH₂", "length_ang": 2.113, "bond_order": 0.12, "charge": -0.83, "hydrogen_bonds_accepted": 0, "angle_from_the_leaving_atom": 85}, {"atoms": "Zn6–O8", "group": "OH₂", "length_ang": 2.118, "bond_order": 0.12, "charge": -0.83, "hydrogen_bonds_accepted": 0, "angle_from_the_leaving_atom": 90}, {"atoms": "Zn6–O9", "group": "OH₂", "length_ang": 2.132, "bond_order": 0.12, "charge": -0.82, "hydrogen_bonds_accepted": 0, "angle_from_the_leaving_atom": 89}, {"atoms": "Zn6–F10", "group": "F", "length_ang": 1.997, "bond_order": 0.14, "charge": -0.79, "hydrogen_bonds_accepted": 1, "angle_from_the_leaving_atom": 91}, {"atoms": "Zn6–O13", "group": "OH₂", "length_ang": 2.154, "bond_order": 0.1, "charge": -0.8, "hydrogen_bonds_accepted": 0, "angle_from_the_leaving_atom": 175}], "other_changing_bonds": [{"atoms": "O5–H26", "length_ang": 1.183, "bond_order": 0.44}, {"atoms": "O11–H26", "length_ang": 1.238, "bond_order": 0.39}], "other_imaginary_modes_counted_as_real_per_cm": ["14i"]}, {"point": "intermediate 2", "what": "an intermediate with the bond whole, and a new group other than water on the metal", "molecules": "GaZnH₁₅O₉F⁺ + 2 H₂O", "free_energy_at_25_C_kJ_per_mol": {"ωB97M-V": -65.0, "PBE0-D3(BJ)": -44.4, "r²SCAN-D4": -60.5, "LC-ωPBE-D3(BJ)": -48.2, "ωB97M-V in C-PCM": -69.4}, "energy_without_thermal_terms_by_ωB97M-V_kJ_per_mol": -142.6, "centre": "Zn6", "centre's_charge": 1.57, "centre's_neighbours": [{"atoms": "Zn6–O5", "group": "OH₂(Ga), which leaves", "length_ang": 2.422, "bond_order": 0.05, "charge": -0.7, "hydrogen_bonds_accepted": 0}, {"atoms": "Zn6–O7", "group": "OH₂", "length_ang": 2.103, "bond_order": 0.13, "charge": -0.84, "hydrogen_bonds_accepted": 0, "angle_from_the_leaving_atom": 85}, {"atoms": "Zn6–O8", "group": "OH₂", "length_ang": 2.107, "bond_order": 0.12, "charge": -0.83, "hydrogen_bonds_accepted": 0, "angle_from_the_leaving_atom": 84}, {"atoms": "Zn6–O9", "group": "OH₂", "length_ang": 2.146, "bond_order": 0.1, "charge": -0.81, "hydrogen_bonds_accepted": 0, "angle_from_the_leaving_atom": 178}, {"atoms": "Zn6–F10", "group": "F", "length_ang": 1.982, "bond_order": 0.15, "charge": -0.8, "hydrogen_bonds_accepted": 1, "angle_from_the_leaving_atom": 89}, {"atoms": "Zn6–O14", "group": "OH₂", "length_ang": 2.106, "bond_order": 0.12, "charge": -0.83, "hydrogen_bonds_accepted": 0, "angle_from_the_leaving_atom": 89}]}, {"point": "saddle 4", "what": "Between the two ends of its descents, Zn6–O5 breaks.", "unstable_mode_per_cm": "46i", "that_mode_mostly_changes": ["O5–Zn6"], "free_energy_at_25_C_kJ_per_mol": {"ωB97M-V": -54.5, "PBE0-D3(BJ)": -44.1, "r²SCAN-D4": -50.4, "LC-ωPBE-D3(BJ)": -44.0, "ωB97M-V in C-PCM": -57.8}, "energy_without_thermal_terms_by_ωB97M-V_kJ_per_mol": -130.0, "centre": "Zn6", "centre's_charge": 1.58, "centre's_neighbours": [{"atoms": "Zn6–O5", "group": "OH₂(Ga), which leaves", "length_ang": 3.243, "bond_order": 0, "charge": -0.72, "hydrogen_bonds_accepted": 0}, {"atoms": "Zn6–O7", "group": "OH₂", "length_ang": 2.11, "bond_order": 0.12, "charge": -0.83, "hydrogen_bonds_accepted": 0, "angle_from_the_leaving_atom": 92}, {"atoms": "Zn6–O8", "group": "OH₂", "length_ang": 2.092, "bond_order": 0.13, "charge": -0.81, "hydrogen_bonds_accepted": 0, "angle_from_the_leaving_atom": 73}, {"atoms": "Zn6–O9", "group": "OH₂", "length_ang": 2.068, "bond_order": 0.14, "charge": -0.83, "hydrogen_bonds_accepted": 0, "angle_from_the_leaving_atom": 77}, {"atoms": "Zn6–F10", "group": "F", "length_ang": 1.992, "bond_order": 0.14, "charge": -0.75, "hydrogen_bonds_accepted": 2, "angle_from_the_leaving_atom": 79}, {"atoms": "Zn6–O14", "group": "OH₂", "length_ang": 2.077, "bond_order": 0.12, "charge": -0.81, "hydrogen_bonds_accepted": 0, "angle_from_the_leaving_atom": 175}]}, "the products' complex"], "barrier_at_25_C_kJ_per_mol": {"ωB97M-V": 35.2, "PBE0-D3(BJ)": 30.7, "r²SCAN-D4": 33.3, "LC-ωPBE-D3(BJ)": 32.4, "ωB97M-V in C-PCM": 45.8}}, "other_minima": [{"point": "intermediate 3", "what": "an intermediate with the bond whole, and a new group other than water on the metal", "molecules": "GaZnH₁₃O₈F⁺ + 3 H₂O", "free_energy_at_25_C_kJ_per_mol": {"ωB97M-V": -62.4, "PBE0-D3(BJ)": -52.6, "r²SCAN-D4": -61.6, "LC-ωPBE-D3(BJ)": -50.5, "ωB97M-V in C-PCM": -77.5}, "energy_without_thermal_terms_by_ωB97M-V_kJ_per_mol": -131.4, "centre": "Zn6", "centre's_charge": 1.57, "centre's_neighbours": [{"atoms": "Zn6–O5", "group": "OH(Ga), which leaves", "length_ang": 2.113, "bond_order": 0.12, "charge": -0.92, "hydrogen_bonds_accepted": 1}, {"atoms": "Zn6–O7", "group": "OH₂", "length_ang": 2.122, "bond_order": 0.11, "charge": -0.83, "hydrogen_bonds_accepted": 0, "angle_from_the_leaving_atom": 94}, {"atoms": "Zn6–O8", "group": "OH₂", "length_ang": 2.119, "bond_order": 0.12, "charge": -0.82, "hydrogen_bonds_accepted": 0, "angle_from_the_leaving_atom": 92}, {"atoms": "Zn6–O9", "group": "OH₂", "length_ang": 2.1, "bond_order": 0.12, "charge": -0.83, "hydrogen_bonds_accepted": 0, "angle_from_the_leaving_atom": 91}, {"atoms": "Zn6–F10", "group": "FH", "length_ang": 2.211, "bond_order": 0.08, "charge": -0.61, "hydrogen_bonds_accepted": 0, "angle_from_the_leaving_atom": 90}, {"atoms": "Zn6–O14", "group": "OH₂", "length_ang": 2.142, "bond_order": 0.11, "charge": -0.8, "hydrogen_bonds_accepted": 0, "angle_from_the_leaving_atom": 176}]}], "ways_into_side_wells": [{"from": "intermediate 1", "to": "intermediate 3", "point": "saddle 5", "what": "Between the two ends of its descents, H25 moves from O11 to F10.", "unstable_mode_per_cm": "50i", "that_mode_mostly_changes": ["O11–H25", "F10–H25", "Zn6–F10"], "free_energy_at_25_C_kJ_per_mol": {"ωB97M-V": -60.7, "PBE0-D3(BJ)": -51.7, "r²SCAN-D4": -61.9, "LC-ωPBE-D3(BJ)": -49.6, "ωB97M-V in C-PCM": -74.7}, "energy_without_thermal_terms_by_ωB97M-V_kJ_per_mol": -129.4, "centre": "Zn6", "centre's_charge": 1.57, "centre's_neighbours": [{"atoms": "Zn6–O5", "group": "OH(Ga), which leaves", "length_ang": 2.143, "bond_order": 0.12, "charge": -0.91, "hydrogen_bonds_accepted": 1}, {"atoms": "Zn6–O7", "group": "OH₂", "length_ang": 2.123, "bond_order": 0.11, "charge": -0.83, "hydrogen_bonds_accepted": 0, "angle_from_the_leaving_atom": 94}, {"atoms": "Zn6–O8", "group": "OH₂", "length_ang": 2.118, "bond_order": 0.12, "charge": -0.82, "hydrogen_bonds_accepted": 0, "angle_from_the_leaving_atom": 90}, {"atoms": "Zn6–O9", "group": "OH₂", "length_ang": 2.149, "bond_order": 0.11, "charge": -0.8, "hydrogen_bonds_accepted": 0, "angle_from_the_leaving_atom": 176}, {"atoms": "Zn6–F10", "group": "F", "length_ang": 2.15, "bond_order": 0.09, "charge": -0.65, "hydrogen_bonds_accepted": 1, "angle_from_the_leaving_atom": 92}, {"atoms": "Zn6–O12", "group": "OH₂", "length_ang": 2.11, "bond_order": 0.12, "charge": -0.83, "hydrogen_bonds_accepted": 0, "angle_from_the_leaving_atom": 92}], "other_changing_bonds": [{"atoms": "F10–H25", "length_ang": 1.153, "bond_order": 0.4}, {"atoms": "O11–H25", "length_ang": 1.198, "bond_order": 0.43}]}], "net_reaction": {"about": "That bond's reaction with the neutral reagent, between separate molecules in the continuum with no explicit water, each at 1 mol/L but for water, which is pure. The form of [OH][Zn](<-[OH2])(<-[OH2])[O][Ga]([OH])([OH])<-[OH2] that is used has OH(Ga) and OH(Ga)(Zn) in place of the named form's O(Ga)(Zn) and OH₂(Ga), since none was found that is clearly lower by ωB97M-V. Against eight measured equilibria, ωB97M-V's net reactions are 28 kJ/mol (109%) too favourable for the four in which HF replaces a borate's OH, and 6 (47%) off on average for the rest. Against the NBS tables (Wagman et al., J. Phys. Chem. Ref. Data 11, Suppl. 2, 1982), ωB97M-V in SMD hydrates a lone HF 14 kJ/mol (43%) too weakly, and a water 4 kJ/mol (16%) too strongly, which by itself makes the side with HF too high.", "smiles": "F + [OH][Zn](<-[OH2])(<-[OH2])[O][Ga]([OH])([OH])<-[OH2] >> [OH][Ga]([OH])([OH])<-[OH2] + [OH][Zn](<-[OH2])(<-[OH2])[F]", "free_energy_at_25_C_kJ_per_mol": {"ωB97M-V": 10.8, "PBE0-D3(BJ)": 18.4, "r²SCAN-D4": 17.7, "LC-ωPBE-D3(BJ)": 12.1, "CCSD(T)": 10.0, "ωB97M-V in C-PCM": 30.3}, "energy_without_thermal_terms_by_ωB97M-V_kJ_per_mol": 43.4}, "other_saddles_or_held_points": {"about": "These are the structures' own B3LYP-D4 energies, with no thermal terms, above the reactants' complex. None is on the paths above.", "list": [{"between": ["the reactants' complex", "intermediate 3"], "is_a_saddle": true, "energy_kJ_per_mol": 37.2, "changing_bonds_ang": ["Zn–F 2.66"]}, {"between": ["the reactants' complex", "intermediate 2"], "is_a_saddle": true, "energy_kJ_per_mol": 42.2, "changing_bonds_ang": ["Zn–F 2.62"]}]}, "starts_in_the_search": 11378, "series": ["Zn(OH)(H₂O)₂ bound to a metal through O, in which what changes is the group that leaves", "Zn(OH)(H₂O)₂–OGa(OH)₂(H₂O) with each etchant"], "structures_ang": {"the separate cluster": ["O -1.766 -0.683 -3.042", "Zn -0.853 -0.131 -1.487", "O -1.655 1.372 -0.321", "O 0.998 0.694 -1.856", "O -0.300 -1.306 0.049", "Ga 0.773 -0.483 1.394", "O -0.470 0.799 1.933", "O 1.454 -1.656 2.628", "O 2.139 0.405 0.481", "H -2.630 -1.054 -2.815", "H -1.282 1.260 0.613", "H -2.621 1.342 -0.241", "H 1.544 0.648 -1.005", "H 0.982 1.625 -2.127", "H -0.065 1.530 2.424", "H 0.753 -2.093 3.135", "H 0.032 -2.173 -0.229", "H 2.968 -0.097 0.465"], "the reactants' complex": ["O -0.556 -1.855 -1.850", "Ga 0.319 -2.203 -0.252", "O 0.246 -3.897 0.431", "O 2.182 -1.755 -0.594", "O -0.288 -0.921 0.945", "Zn -1.024 0.968 0.424", "O -2.819 0.719 1.625", "O 0.651 1.494 -0.737", "O -0.182 1.872 2.165", "F 2.849 0.402 0.249", "O -1.838 2.926 -0.066", "O 0.535 0.259 -3.160", "O -2.159 0.148 -1.178", "O 1.775 0.111 2.599", "H -0.860 -2.649 -2.316", "H 0.468 -4.567 -0.234", "H 2.816 -2.434 -0.309", "H 2.513 -0.813 -0.223", "H -3.284 -0.115 1.451", "H 1.492 1.145 -0.343", "H 0.619 1.098 -1.647", "H 0.150 2.767 1.991", "H 0.604 1.341 2.461", "H 0.353 -0.798 1.673", "H -1.523 3.269 -0.918", "H -2.637 0.714 2.579", "H -2.807 2.954 -0.121", "H 1.418 0.062 -3.509", "H 0.198 -0.599 -2.800", "H -1.671 -0.640 -1.545", "H -2.253 0.769 -1.916", "H 2.384 -0.002 3.343", "H 2.327 0.231 1.780"], "saddle 1": ["O 2.091 -0.206 -1.944", "Ga 0.230 0.237 -2.272", "O 0.067 2.024 -1.795", "O -0.239 -0.144 -3.989", "O -0.600 -0.664 -0.865", "Zn -0.055 -0.345 1.101", "O 0.683 1.600 0.803", "O -1.969 0.075 1.768", "O 0.210 -2.418 1.328", "F 2.510 -0.314 0.423", "O -3.234 0.172 -0.573", "O -2.559 2.631 -1.444", "O 2.701 -2.058 2.340", "O 0.725 -0.260 3.086", "H 2.419 -0.996 -2.405", "H -1.587 2.483 -1.577", "H -0.207 -1.096 -4.170", "H 0.453 1.926 -0.109", "H 1.627 1.351 0.738", "H -2.328 -0.543 2.425", "H -2.606 0.085 1.003", "H 1.112 -2.596 1.690", "H 0.169 -2.872 0.471", "H 3.531 -2.523 2.519", "H -1.575 -0.554 -0.912", "H 0.573 2.639 -2.347", "H -3.102 1.100 -0.908", "H -2.622 3.296 -0.742", "H -4.132 -0.095 -0.816", "H 2.859 -1.446 1.574", "H 2.325 -0.296 -0.907", "H 1.528 -0.822 3.152", "H 1.002 0.630 3.355"], "intermediate 1": ["O -1.916 1.649 2.081", "Ga -1.371 1.189 0.391", "O -1.974 2.169 -1.049", "O -1.954 -0.652 0.181", "O 0.457 1.050 0.046", "Zn 1.000 0.080 -1.748", "O 1.624 -0.787 -3.633", "O 2.709 1.396 -2.013", "O -0.137 1.521 -2.848", "F -0.515 -1.267 -1.722", "O -1.022 -1.914 2.319", "O 1.464 -0.871 1.824", "O 2.334 -1.229 -0.698", "O -1.872 -0.114 4.099", "H -1.759 2.583 2.288", "H -2.928 2.098 -1.199", "H -1.675 -1.207 0.970", "H -1.410 -1.006 -0.624", "H 2.579 -0.721 -3.797", "H 3.340 1.347 -1.276", "H 2.449 2.330 -2.062", "H -0.919 1.808 -2.295", "H -0.509 1.144 -3.660", "H 0.893 0.571 0.782", "H -1.382 -1.369 3.073", "H 1.413 -1.731 -3.720", "H -1.224 -2.841 2.518", "H 2.022 -0.873 2.615", "H 0.626 -1.335 2.069", "H 2.264 -2.148 -0.999", "H 2.095 -1.240 0.265", "H -1.923 0.593 3.400", "H -2.779 -0.222 4.421"], "saddle 2": ["O -2.148 1.765 1.932", "Ga -1.357 1.216 0.364", "O -1.888 2.014 -1.217", "O -1.872 -0.658 0.243", "O 0.484 1.187 0.223", "Zn 1.030 -0.234 -2.021", "O 2.208 1.512 -1.708", "O -0.314 0.998 -3.063", "O 1.929 -0.942 -3.774", "F -0.442 -1.479 -1.612", "O -1.022 -1.816 2.463", "O 1.469 -0.979 1.722", "O 2.313 -1.371 -0.803", "O -1.833 0.160 4.064", "H -1.975 2.700 2.120", "H -2.848 2.021 -1.348", "H -1.622 -1.172 1.067", "H -1.331 -1.068 -0.525", "H 1.715 1.700 -0.865", "H 0.137 1.741 -3.495", "H -0.976 1.417 -2.430", "H 1.353 -0.949 -4.557", "H 2.303 -1.837 -3.717", "H 0.883 0.560 0.862", "H -1.355 -1.185 3.162", "H 3.124 1.326 -1.445", "H -1.287 -2.707 2.736", "H 2.093 -1.008 2.462", "H 0.628 -1.381 2.050", "H 2.046 -1.299 0.153", "H 3.238 -1.080 -0.837", "H -1.980 0.800 3.314", "H -2.702 0.047 4.479"], "the products' complex": ["O -3.917 1.474 1.783", "Ga -2.458 1.189 0.709", "O -2.606 1.426 -1.124", "O -2.028 -0.699 0.724", "O -0.974 2.115 1.315", "Zn 1.040 -0.102 -1.415", "O 1.203 0.876 0.436", "O 2.783 1.027 -2.066", "O 1.274 -1.038 -3.367", "F -0.540 -1.303 -1.121", "O -0.837 -1.612 2.960", "O 1.755 -1.289 2.049", "O 2.370 -1.611 -0.597", "O -0.210 1.394 -2.237", "H -4.693 0.987 1.467", "H -3.100 2.226 -1.357", "H -1.624 -1.036 1.568", "H -1.396 -0.975 -0.053", "H 0.389 1.356 0.767", "H 2.954 1.799 -1.503", "H 2.717 1.380 -2.969", "H 0.702 -1.817 -3.457", "H 2.172 -1.360 -3.548", "H -0.956 2.202 2.280", "H -1.122 -2.504 3.219", "H 1.435 0.229 1.140", "H -1.016 -1.055 3.735", "H 0.872 -1.487 2.441", "H 2.392 -1.334 2.777", "H 2.183 -2.488 -0.967", "H 2.202 -1.689 0.372", "H -1.128 1.434 -1.828", "H 0.163 2.283 -2.134"], "saddle 3": ["O -2.049 1.176 1.097", "Ga -0.672 2.061 0.207", "O -0.021 3.617 0.919", "O -1.090 2.203 -1.591", "O 0.626 0.627 0.268", "Zn 0.063 -1.399 -0.737", "O -0.463 -0.227 -2.414", "O -1.903 -1.253 0.039", "O 2.039 -1.514 -1.528", "F 0.641 -2.416 0.882", "O 1.020 -0.441 2.393", "O 2.895 1.071 -1.137", "O -0.459 -3.186 -1.821", "O -1.273 0.302 3.539", "H -2.898 1.642 1.054", "H 0.089 3.552 1.880", "H -2.062 -0.359 0.461", "H -1.219 -0.599 -2.893", "H -0.717 0.719 -2.190", "H -0.630 2.931 -2.034", "H -2.020 -1.900 0.753", "H 2.585 -2.116 -0.998", "H 1.479 0.885 -0.167", "H 2.486 -0.636 -1.471", "H 0.888 -1.351 1.976", "H 0.863 0.199 1.345", "H -1.653 0.633 2.683", "H 2.827 1.700 -1.874", "H 3.732 1.280 -0.693", "H -0.030 -3.258 -2.690", "H -1.410 -3.277 -1.999", "H -1.857 -0.419 3.820", "H 0.192 -0.247 2.921"], "intermediate 2": ["O -0.519 3.047 1.602", "Ga -1.052 1.759 0.394", "O -0.337 1.740 -1.340", "O -2.276 0.437 0.851", "O 0.466 0.376 0.872", "Zn 0.544 -1.748 -0.289", "O -1.440 -1.972 0.373", "O 2.454 -1.110 -0.905", "O 0.556 -3.599 -1.375", "F 1.252 -2.594 1.358", "O 0.592 -0.865 3.144", "O 2.339 1.479 -1.563", "O -2.630 3.089 -0.161", "O -0.203 -0.797 -2.013", "H 0.262 2.759 2.096", "H -0.771 2.361 -1.943", "H -3.194 0.671 0.652", "H -1.833 -1.061 0.571", "H -1.473 -2.462 1.209", "H 2.477 -0.136 -1.133", "H 3.118 -1.236 -0.209", "H 0.964 -4.332 -0.885", "H 1.348 0.763 0.736", "H 1.027 -3.567 -2.223", "H 0.843 -1.655 2.584", "H 0.457 0.030 1.826", "H -0.272 -1.079 3.529", "H 1.368 1.676 -1.476", "H 2.783 2.083 -0.950", "H -2.350 4.014 -0.268", "H -3.101 2.861 -0.980", "H -0.307 0.188 -1.847", "H -1.090 -1.119 -2.236"], "saddle 4": ["O 2.506 0.526 -1.749", "Ga 0.799 0.404 -2.469", "O -0.157 1.940 -2.082", "O 0.618 -0.094 -4.223", "O -0.016 -0.866 -1.281", "Zn 0.315 0.878 1.434", "O 0.352 2.700 0.369", "O -1.725 0.857 0.969", "O 2.275 0.572 0.850", "F 0.188 -0.964 2.181", "O -2.464 -1.752 -1.192", "O -2.237 -1.747 1.546", "O 1.294 -2.445 0.316", "O 0.495 1.832 3.270", "H 3.094 -0.178 -2.063", "H -0.068 2.618 -2.769", "H 1.227 -0.809 -4.461", "H -0.359 3.295 0.653", "H 0.160 2.494 -0.601", "H -2.130 -0.032 1.123", "H -1.905 1.085 0.043", "H 2.843 1.294 1.163", "H 2.407 0.541 -0.153", "H 0.528 -1.518 -0.733", "H -0.969 -1.189 -1.334", "H -1.322 -1.624 1.906", "H -2.496 -1.901 -0.219", "H -2.799 -2.022 2.286", "H -2.564 -2.629 -1.594", "H 0.936 -1.988 1.120", "H 0.923 -3.340 0.338", "H 0.104 2.720 3.324", "H 0.145 1.343 4.034"], "intermediate 3": ["O 2.545 -0.035 -1.749", "Ga 0.715 0.098 -2.049", "O 0.188 1.873 -1.752", "O 0.210 -0.649 -3.649", "O -0.049 -0.749 -0.530", "Zn 0.501 -0.076 1.395", "O 0.316 1.978 0.895", "O -1.504 -0.116 2.080", "O 2.534 -0.164 0.875", "F 0.686 -2.167 2.091", "O -2.750 -0.244 -0.302", "O -2.513 2.031 -1.714", "O 0.584 -3.230 -0.013", "O 1.115 0.457 3.377", "H 2.950 -0.788 -2.205", "H -1.521 2.049 -1.757", "H -0.703 -0.417 -3.876", "H -0.499 2.372 1.243", "H 0.263 2.072 -0.100", "H -1.703 -0.882 2.640", "H -2.116 -0.179 1.302", "H 3.046 0.577 1.234", "H 2.658 -0.132 -0.124", "H 0.345 -2.359 -0.456", "H -1.034 -0.710 -0.565", "H 0.651 2.520 -2.304", "H -3.514 -0.772 -0.578", "H -2.763 2.831 -1.227", "H -2.780 0.607 -0.818", "H 1.461 -3.479 -0.348", "H 0.682 -2.743 1.179", "H 0.375 0.661 3.972", "H 1.625 -0.233 3.832"], "saddle 5": ["O -2.237 0.984 -0.632", "Ga -1.216 1.566 0.831", "O -1.113 3.390 1.023", "O -1.652 0.717 2.426", "O 0.447 0.727 0.474", "Zn 0.498 -1.403 0.235", "O -1.236 -1.444 -0.990", "O 1.830 -1.190 -1.399", "O 0.683 -3.526 -0.042", "F 2.189 -1.573 1.552", "O 2.237 0.638 2.312", "O -0.713 -1.683 1.940", "O -1.083 1.857 -2.920", "O 1.403 1.388 -2.013", "H -3.188 1.145 -0.541", "H -1.127 3.839 0.165", "H -2.583 0.814 2.676", "H -1.018 -1.556 -1.928", "H -1.716 -0.567 -0.926", "H 1.647 -1.807 -2.124", "H 1.761 -0.279 -1.786", "H -0.081 -4.031 0.282", "H 0.859 1.112 -0.335", "H 1.451 -3.909 0.413", "H 2.284 -0.521 2.014", "H 1.874 0.732 3.209", "H 1.500 0.902 1.662", "H -0.192 -1.991 2.697", "H -1.132 -0.814 2.228", "H -1.580 1.536 -2.121", "H -1.364 1.279 -3.645", "H 2.034 2.069 -2.289", "H 0.533 1.600 -2.450"]}, "run_times": ["search by a learned potential (OrbMol-v2) plus a model of solvation (33 atoms): 993 s on 32 vCPUs (Intel Xeon).", "convergence of saddles, with the descents to their ends, by B3LYP-D4 in C-PCM water, in PySCF, 13 runs (33 atoms): 349 to 2,275 s each on 16 vCPUs (AMD EPYC, Intel Xeon).", "relaxation of the lowest candidates by B3LYP-D4 in C-PCM water, in PySCF, 10 runs (33 atoms): 290 to 1,525 s each on 16 vCPUs (AMD EPYC, Intel Xeon).", "search by a learned potential (OrbMol-v2) plus a model of solvation, 7 runs (15 to 33 atoms): 89 to 2,109 s each on 16 vCPUs (AMD EPYC, Intel Xeon).", "vibrations by B3LYP-D4 in C-PCM water, in PySCF, 14 runs (33 atoms): 1,271 to 4,321 s each on 32 vCPUs (AMD EPYC, Intel Xeon).", "def2-TZVPD single points in PySCF, in four functionals in SMD water, and in ωB97M-V also in C-PCM and a vacuum, 22 runs (33 atoms): 973 to 2,487 s each on 8 vCPUs (AMD EPYC, Intel Xeon).", "relaxation of the lowest candidates by B3LYP-D4 in C-PCM water, in PySCF (18 atoms): 276 s on 8 vCPUs (AMD EPYC).", "vibrations by B3LYP-D4 in C-PCM water, in PySCF (18 atoms): 367 s on 16 vCPUs (AMD EPYC).", "relaxation of the lowest candidates by B3LYP-D4 in C-PCM water, in PySCF, 8 runs (2 to 15 atoms): 12 to 272 s each on 4 vCPUs (AMD EPYC, Intel Xeon).", "vibrations by B3LYP-D4 in C-PCM water, in PySCF, 4 runs (2 to 15 atoms): 7 to 311 s each on 4 vCPUs (AMD EPYC).", "search by a learned potential (OrbMol-v2) plus a model of solvation, 3 runs (2 to 10 atoms): 11 to 288 s each on 4 vCPUs (AMD EPYC).", "def2-TZVPD single points in PySCF, in four functionals in SMD water, and in ωB97M-V also in C-PCM and a vacuum, 5 runs (2 to 18 atoms): 11 to 334 s each on 4 vCPUs (AMD EPYC)."]}